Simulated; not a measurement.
{"material": "amorphous Mg₀.₆Sc₀.₄O₀.₈₇N₀.₂₂ on GaN", "family": "amorphous insulators on GaN and silicon carbide", "design": {"channel": "GaN", "host": "Mg", "guest": "Sc", "share": 0.4, "nitrogen": 0.2}, "what": "one cell of amorphous Mg₀.₆Sc₀.₄O₀.₈₇N₀.₂₂", "formula": "Mg35Sc23N13O50", "method": "Quenched from the melt with the learned potential PET-MAD, which also gave the vibrations, and relaxed with its cell in r²SCAN (our DFT code). The gap with vibrations is from one snapshot, so its difference from the gap at rest is noisy. A gap is at Γ. It passes over one filled level for every 20 anions, and up to as many empty ones that are spread over fewer than ten atoms. The optical permittivity is from r²SCAN in VASP.", "check_against_measurements": {"summary": "Barriers for holes were compared with 18 photoemission values from three groups, mostly of simple oxides on GaN. A change of insulator within one group's values was 0.63 eV off, against 1.03 eV for predicting no change, but among the metal oxides alone it was hardly better than predicting no change. Barriers for electrons failed the same check (1.6 eV off, no better than no change), and oxynitrides, the interface's own dipole and the other properties are unchecked.", "properties": {"barrier for holes": {"bar": "missed, with an error in a change of 0.63 eV, where 0.5 was allowed and predicting no change gives 1.03", "least_change_taken_as_resolved": "0.65 eV"}}, "failed": {"barrier for electrons": "an error in a change of 1.63 eV, against a bar of 0.50 and 1.60 for predicting no change"}}, "known_limit": "Against 12 measured cases on GaN and SiC, ten of this method's conduction edges were within about 0.8 eV, as often high as low. MgO's was about 3 eV too low, and that of an oxide of Al and Ti 1.5 eV too high. So a change in the barrier for electrons between insulators was no better than predicting none.", "caveats": ["By our own rule, a cell is partly crystallised if its cations' strongest Bragg peak is over half a perfect crystal's. Glassy ones have 0.15 to 0.4 of it, and some lie between.", "The hybrid's gaps of these glasses can miss those of real films by about 2 eV either way. Silica's is 9.9 eV against a measured 8.9 (Afanas'ev and Stesmans, 2000), and MgO's barriers on GaN are 2.3 eV for holes and 0.1 for electrons, against a measured 1.2 and 2.8 (Supardan and colleagues, 2019)."], "quench_ps": 13.8, "partly_crystallised": false, "density_g_cm3": 3.266, "optical_permittivity_zz": 3.998, "gap_ev": {"r2scan": 2.965, "hse06": 3.701, "dielectric_dependent_pbe0": 4.425, "dielectric_dependent_pbe0_with_vibrations": 4.262}, "cations": {"Mg": {"anions_around": 4.829, "median_bond_angstrom": 2.068}, "Sc": {"anions_around": 5.348, "median_bond_angstrom": 2.109}}, "largest_force_left_ev_angstrom": 0.038, "structure_from_learned_potential": {"lattice_angstrom": [[11.363, 0.0, 0.0], [0.0, 11.363, 0.0], [0.0, 0.0, 11.363]], "sites_fractional": [["O", 0.2971, 0.021, 0.0178], ["Mg", 0.0879, 0.0161, 0.3404], ["O", 0.7094, 0.2531, 0.0434], ["O", 0.1532, 0.4336, 0.6792], ["Mg", 0.8647, 0.4457, 0.845], ["O", 0.7298, 0.1282, 0.8535], ["Mg", 0.3617, 0.6467, 0.9734], ["Sc", 0.3615, 0.2926, 0.8805], ["O", 0.861, 0.4834, 0.0152], ["Mg", 0.1476, 0.9285, 0.0043], ["Sc", 0.8377, 0.2776, 0.2494], ["O", 0.7257, 0.4199, 0.2273], ["N", 0.8684, 0.997, 0.138], ["Sc", 0.1859, 0.6764, 0.1558], ["O", 0.7002, 0.3987, 0.8149], ["O", 0.3941, 0.7465, 0.6252], ["O", 0.1564, 0.1422, 0.2263], ["O", 0.958, 0.4024, 0.3082], ["Mg", 0.5096, 0.1109, 0.6857], ["Mg", 0.5167, 0.8166, 0.7301], ["O", 0.6077, 0.4966, 0.5792], ["O", 0.8495, 0.7403, 0.7475], ["N", 0.6542, 0.7542, 0.5332], ["O", 0.7146, 0.871, 0.942], ["N", 0.1799, 0.918, 0.7911], ["Mg", 0.0955, 0.2921, 0.2922], ["Sc", 0.4256, 0.8959, 0.0522], ["Sc", 0.0701, 0.0608, 0.7707], ["Mg", 0.6504, 0.2174, 0.4452], ["Mg", 0.6174, 0.2605, 0.8832], ["Sc", 0.9377, 0.6476, 0.996], ["Mg", 0.2298, 0.2735, 0.6471], ["O", 0.506, 0.9608, 0.4489], ["Mg", 0.3061, 0.1256, 0.1499], ["Mg", 0.3209, 0.4024, 0.1155], ["Sc", 0.7225, 0.6394, 0.6537], ["N", 0.803, 0.0222, 0.5253], ["Mg", 0.5838, 0.1858, 0.1378], ["O", 0.3775, 0.3509, 0.7187], ["Sc", 0.3253, 0.552, 0.3448], ["O", 0.2536, 0.3844, 0.2932], ["N", 0.7981, 0.5875, 0.381], ["O", 0.6867, 0.8781, 0.2979], ["Mg", 0.5492, 0.7947, 0.3755], ["O", 0.2178, 0.176, 0.8053], ["Sc", 0.2563, 0.8569, 0.6276], ["O", 0.9496, 0.8685, 0.3418], ["Mg", 0.0788, 0.7701, 0.4401], ["O", 0.8195, 0.7265, 0.131], ["Mg", 0.6451, 0.7171, 0.9427], ["Mg", 0.8851, 0.4583, 0.4639], ["Sc", 0.8563, 0.1793, 0.9646], ["O", 0.5987, 0.6622, 0.7842], ["O", 0.0383, 0.0826, 0.9584], ["N", 0.9524, 0.1462, 0.3388], ["Mg", 0.8851, 0.872, 0.6234], ["Mg", 0.5409, 0.9993, 0.2799], ["O", 0.3663, 0.0156, 0.6534], ["O", 0.6757, 0.1427, 0.2894], ["O", 0.366, 0.5164, 0.5193], ["O", 0.1404, 0.8871, 0.1903], ["O", 0.5124, 0.6195, 0.349], ["O", 0.4416, 0.8409, 0.237], ["Mg", 0.4989, 0.6335, 0.5408], ["Sc", 0.1551, 0.7362, 0.8483], ["O", 0.4563, 0.9041, 0.8729], ["N", 0.0327, 0.5922, 0.8535], ["O", 0.9562, 0.2683, 0.1061], ["Sc", 0.9566, 0.8421, 0.1629], ["Sc", 0.8025, 0.7554, 0.4094], ["O", 0.3374, 0.2308, 0.5065], ["Mg", 0.7171, 0.8993, 0.1133], ["Mg", 0.7634, 0.0618, 0.7031], ["Mg", 0.7029, 0.4235, 0.0565], ["N", 0.2057, 0.9329, 0.4589], ["O", 0.497, 0.7415, 0.0258], ["O", 0.2463, 0.7715, 0.0056], ["O", 0.2892, 0.6074, 0.8268], ["Sc", 0.9853, 0.6265, 0.6805], ["O", 0.4207, 0.2595, 0.1514], ["O", 0.6146, 0.9711, 0.7059], ["Mg", 0.1725, 0.481, 0.8482], ["Mg", 0.2714, 0.5795, 0.6516], ["O", 0.0064, 0.8181, 0.9749], ["Mg", 0.0104, 0.1082, 0.1403], ["Sc", 0.3285, 0.0232, 0.8345], ["O", 0.3862, 0.0889, 0.3023], ["N", 0.2048, 0.3692, 0.9851], ["Sc", 0.278, 0.8532, 0.3092], ["Sc", 0.8634, 0.5511, 0.2223], ["O", 0.0525, 0.1947, 0.624], ["N", 0.2148, 0.691, 0.341], ["O", 0.6197, 0.5651, 0.0248], ["O", 0.9379, 0.7375, 0.5332], ["N", 0.3504, 0.5746, 0.1473], ["O", 0.563, 0.01, 0.0955], ["O", 0.598, 0.2371, 0.6124], ["O", 0.1489, 0.7103, 0.6475], ["Mg", 0.0325, 0.4273, 0.064], ["Mg", 0.6416, 0.4896, 0.3765], ["Mg", 0.645, 0.9327, 0.5411], ["Mg", 0.5712, 0.5047, 0.8592], ["N", 0.0316, 0.5977, 0.1393], ["Sc", 0.915, 0.166, 0.5084], ["O", 0.9551, 0.2917, 0.8512], ["O", 0.9125, 0.9841, 0.7509], ["N", 0.8779, 0.4801, 0.6501], ["O", 0.4941, 0.3781, 0.9424], ["O", 0.4775, 0.1482, 0.8526], ["Mg", 0.6063, 0.0008, 0.8918], ["Mg", 0.1077, 0.238, 0.9311], ["O", 0.5316, 0.3438, 0.395], ["Sc", 0.8191, 0.0128, 0.3185], ["Mg", 0.0048, 0.3505, 0.6895], ["Sc", 0.4666, 0.3702, 0.5705], ["Mg", 0.7204, 0.3728, 0.6407], ["Mg", 0.8712, 0.871, 0.8743], ["Sc", 0.5163, 0.6331, 0.161], ["Sc", 0.386, 0.2701, 0.3302], ["Sc", 0.3515, 0.0504, 0.4781], ["O", 0.7984, 0.3033, 0.482]]}, "structure_after_r2scan": {"lattice_angstrom": [[11.326, 0.078, -0.108], [0.078, 11.342, 0.14], [-0.108, 0.14, 11.348]], "sites_fractional": [["O", 0.3146, 0.0122, 0.0234], ["Mg", 0.0904, 0.0329, 0.3559], ["O", 0.7427, 0.2566, 0.079], ["O", 0.1636, 0.4259, 0.6818], ["Mg", 0.8576, 0.4708, 0.836], ["O", 0.7392, 0.122, 0.8645], ["Mg", 0.3601, 0.61, 0.9718], ["Sc", 0.3815, 0.2868, 0.8865], ["O", 0.8254, 0.5072, 0.0062], ["Mg", 0.1605, 0.9262, 0.0063], ["Sc", 0.8283, 0.2638, 0.2409], ["O", 0.6634, 0.4671, 0.1909], ["N", 0.8675, 0.0148, 0.1338], ["Sc", 0.1828, 0.6493, 0.1494], ["O", 0.6974, 0.4071, 0.816], ["O", 0.3876, 0.7311, 0.6271], ["O", 0.1694, 0.1624, 0.2414], ["O", 0.9256, 0.4036, 0.2987], ["Mg", 0.5206, 0.0916, 0.6641], ["Mg", 0.5115, 0.8218, 0.7155], ["O", 0.6024, 0.5015, 0.5815], ["O", 0.8479, 0.7503, 0.7249], ["N", 0.6391, 0.759, 0.5044], ["O", 0.7269, 0.8552, 0.9486], ["N", 0.1869, 0.9098, 0.7972], ["Mg", 0.0777, 0.3071, 0.2748], ["Sc", 0.4464, 0.8883, 0.0742], ["Sc", 0.0766, 0.0549, 0.7789], ["Mg", 0.6426, 0.2024, 0.4602], ["Mg", 0.6193, 0.25, 0.8293], ["Sc", 0.9339, 0.6525, 0.003], ["Mg", 0.215, 0.2623, 0.6497], ["O", 0.5382, 0.0552, 0.4852], ["Mg", 0.3108, 0.1159, 0.1604], ["Mg", 0.3036, 0.3895, 0.1286], ["Sc", 0.7201, 0.6531, 0.6298], ["N", 0.8081, 0.0288, 0.5257], ["Mg", 0.5763, 0.2026, 0.1109], ["O", 0.4308, 0.3935, 0.752], ["Sc", 0.3197, 0.5515, 0.3443], ["O", 0.242, 0.3892, 0.3036], ["N", 0.7766, 0.5832, 0.375], ["O", 0.6864, 0.8951, 0.3038], ["Mg", 0.5605, 0.772, 0.3227], ["O", 0.2342, 0.167, 0.8027], ["Sc", 0.2543, 0.8462, 0.63], ["O", 0.9555, 0.8841, 0.3421], ["Mg", 0.0821, 0.7655, 0.4462], ["O", 0.8379, 0.7342, 0.1707], ["Mg", 0.609, 0.7295, 0.932], ["Mg", 0.8736, 0.4588, 0.4584], ["Sc", 0.8535, 0.1475, 0.0], ["O", 0.6064, 0.6754, 0.7627], ["O", 0.0521, 0.0853, 0.9581], ["N", 0.9526, 0.1537, 0.3447], ["Mg", 0.8935, 0.8807, 0.6083], ["Mg", 0.5489, 0.0224, 0.2931], ["O", 0.3847, 0.9762, 0.659], ["O", 0.6834, 0.1519, 0.2944], ["O", 0.3615, 0.5123, 0.5193], ["O", 0.132, 0.9359, 0.1847], ["O", 0.4994, 0.6084, 0.3418], ["O", 0.4301, 0.8722, 0.2597], ["Mg", 0.4923, 0.6395, 0.5257], ["Sc", 0.1516, 0.7344, 0.8606], ["O", 0.4775, 0.8687, 0.893], ["N", 0.0196, 0.6028, 0.8509], ["O", 0.9741, 0.2615, 0.1126], ["Sc", 0.9627, 0.8626, 0.1638], ["Sc", 0.8041, 0.7527, 0.3842], ["O", 0.3379, 0.2243, 0.5338], ["Mg", 0.7113, 0.8792, 0.1211], ["Mg", 0.7704, 0.0604, 0.708], ["Mg", 0.6736, 0.4151, 0.013], ["N", 0.2065, 0.9311, 0.4637], ["O", 0.5722, 0.7535, 0.1181], ["O", 0.25, 0.7595, 0.0173], ["O", 0.2732, 0.6081, 0.8268], ["Sc", 0.9798, 0.6352, 0.6726], ["O", 0.414, 0.2557, 0.1709], ["O", 0.6307, 0.9585, 0.7078], ["Mg", 0.1603, 0.4761, 0.8497], ["Mg", 0.2707, 0.5765, 0.6527], ["O", 0.0091, 0.8198, 0.9827], ["Mg", 0.0406, 0.1031, 0.1433], ["Sc", 0.3439, 0.0103, 0.8382], ["O", 0.3808, 0.0854, 0.3203], ["N", 0.2394, 0.3617, 0.9697], ["Sc", 0.2623, 0.8624, 0.3027], ["Sc", 0.8371, 0.5479, 0.2127], ["O", 0.044, 0.1989, 0.6389], ["N", 0.2034, 0.6958, 0.3261], ["O", 0.5339, 0.5698, 0.969], ["O", 0.9269, 0.7363, 0.5174], ["N", 0.3462, 0.5596, 0.15], ["O", 0.5662, 0.0164, 0.0975], ["O", 0.6115, 0.2399, 0.6425], ["O", 0.141, 0.706, 0.6235], ["Mg", 0.9884, 0.4147, 0.0353], ["Mg", 0.6259, 0.4808, 0.375], ["Mg", 0.6523, 0.9327, 0.5315], ["Mg", 0.5528, 0.5122, 0.8025], ["N", 0.0292, 0.566, 0.1248], ["Sc", 0.9106, 0.1758, 0.5124], ["O", 0.9869, 0.343, 0.8699], ["O", 0.9219, 0.9799, 0.749], ["N", 0.8777, 0.4853, 0.6439], ["O", 0.5359, 0.3089, 0.9707], ["O", 0.4827, 0.1257, 0.8314], ["Mg", 0.6162, 0.9909, 0.8916], ["Mg", 0.1233, 0.2409, 0.9303], ["O", 0.5231, 0.3363, 0.4091], ["Sc", 0.8222, 0.0191, 0.3247], ["Mg", 0.006, 0.3615, 0.6963], ["Sc", 0.4659, 0.3741, 0.5796], ["Mg", 0.7236, 0.3804, 0.6387], ["Mg", 0.8703, 0.858, 0.8607], ["Sc", 0.527, 0.5832, 0.1536], ["Sc", 0.3724, 0.2669, 0.3425], ["Sc", 0.3545, 0.0496, 0.4897], ["O", 0.7872, 0.3062, 0.4866]]}, "run_times": ["r²SCAN and HSE06 on the channel's crystal in our DFT code (4 atoms): 11 s on 16 vCPUs (Intel Xeon).", "melt, quench and vibrations of the glass with PET-MAD, 6 runs (121 atoms): 1,007 to 1,091 s each on 4 vCPUs (Intel Xeon).", "r²SCAN relaxation of the glass in our DFT code, 6 runs (121 atoms): 103 to 724 s each on 16 vCPUs (AMD EPYC, Intel Xeon).", "levels of the glass in our DFT code, once with HSE06 and twice with dielectric-dependent PBE0, 6 runs (121 atoms): 276 to 808 s each on 16 vCPUs (AMD EPYC, Intel Xeon).", "melt and quench of the insulator on the channel with PET-MAD, 10 runs (306 atoms): 1,186 to 3,599 s each on 16 vCPUs (AMD EPYC).", "r²SCAN relaxation of the stack in our DFT code, 10 runs (396 atoms): 345 to 621 s each on 16 vCPUs (AMD EPYC, Intel Xeon)."]}